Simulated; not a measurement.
{"formula": "Pt2Ag2Au5", "space_group": "P-1", "property": "orbital make-up of the electronic states", "method": {"name": "r²SCAN, with Löwdin's projections of the states", "program": "our DFT code", "known_error": "In our tests on 61 crystals, our DFT code and VASP agreed within 0.05 eV on a centre and 1 point on a share nine times in ten, but another choice of orbitals often changes a share by 10 to 60% of itself, and typically moves a centre by 0.1 eV, or by 0.3 for an early metal's d and 0.7 for a metal's p."}, "notes": ["Our DFT code projects the states on free atoms' orbitals, made orthogonal by Löwdin's method, and our own script averages over energy, so counts and shares are approximate.", "A shell's centre is the mean energy of the middle 80% of its filled states, over all its element's atoms, and its marks are the means around their 10% and 90% points. Its count includes its share of the bonds, so a formally empty shell has one too.", "Energies are from the Fermi level, and states are counted down to −12 eV. A shell may have gaps between its marks, so its centre is a mean and needn't be a level. Weight in a distant band can pull a mark far out, and the centre too.", "Densities of states are of both spins, and are converged to about 5%, except beside narrow peaks and in dips. Those at the Fermi level are averaged over about 0.1 eV, so beside a steep edge they take in its tail.", "These states are calculated without spin–orbit coupling, which would split Au 5d and Pt 5d."], "caution": "Some of these results are doubtful; see the notes after them.", "values": {"filled_shells": {"Pt 5d": {"electrons_per_atom": 9.2, "centre_eV": -2.56, "lower_mark_eV": -5.5, "upper_mark_eV": -0.8}, "Ag 4d": {"electrons_per_atom": 9.9, "centre_eV": -4.58, "lower_mark_eV": -6.3, "upper_mark_eV": -2.7}, "Au 5d": {"electrons_per_atom": 9.8, "centre_eV": -4.33, "lower_mark_eV": -6.3, "upper_mark_eV": -2.1}}, "states_at_the_fermi_level_per_eV_per_atom": 0.35, "mean_states_per_eV_per_atom_in_ranges_from_the_fermi_level": {"−1.5 to 0 eV": 0.67, "−0.3 to 0 eV": 0.38, "0 to 0.3 eV": 0.33, "0 to 1.5 eV": 0.29}, "shares_at_the_fermi_level_percent": {"Pt 5d": 40, "Au 5d": 16, "Ag 4d": 3, "the rest": 42}, "states_at_the_fermi_level_per_eV_per_atom_of_its_element": {"Pt 5d": 0.62, "Ag 4d": 0.049, "Au 5d": 0.098}}, "structure": {"cell": {"a": 4.969, "b": 4.976, "c": 7.615, "alpha": 71.56, "beta": 71.15, "gamma": 60.06}, "sites": [["Pt", "2i", 0.337, 0.331, 0.9986], ["Ag", "2i", 0.11, 0.7766, 0.6687], ["Au", "1a", 0, 0, 0], ["Au", "2i", 0.2244, 0.5501, 0.3317], ["Au", "2i", 0.4476, 0.1129, 0.6671]], "relaxed_in": "r²SCAN", "starting_structure": "a calculated one from the Alexandria database"}, "ground_state": {"method": "r²SCAN", "program": "our DFT code", "energy_above_hull_meV_per_atom": 19, "magnetic_order": "none"}, "notes_on_the_results": {"notes": ["Within 1.5 eV of the Fermi level the density of states, per eV and atom and averaged over about 0.1 eV, is highest (1.24) at −1.10 eV. Within 1.5 eV of the Fermi level it is lowest (0.27) at +1.05 eV.", "The rest of the states lies in shells that aren't named, such as most elements' outer s, or in no orbital, as between the atoms. At the Fermi level it is so large that the named shells are a poor description. Most metals' empty p shells aren't projected on, so their neighbours' counts and shares take in part of that weight."]}, "run_times": {"this_property": ["Our DFT code, r²SCAN single point with density of states (9 atoms, 405 k-points, 2,560-point k-mesh for the density of states): 89 s on 16 vCPUs (AMD EPYC)."]}}